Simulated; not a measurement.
{"property": "adsorption energy", "adsorbate": "AsH3", "adsorbate_name": "arsine", "adsorbate_formula": "H3As", "surface": "α-quartz SiO₂(0001) with 9.7 geminal silanols per nm²", "series": ["Adsorption of the hydrides of Ge, As, Se and Br on α-quartz SiO₂(0001) with 9.7 geminal silanols per nm², changing the element", "Adsorption of the hydrides of group 15 on α-quartz SiO₂(0001) with 9.7 geminal silanols per nm², changing the element", "Adsorption of the compounds MH3 on α-quartz SiO₂(0001) with 9.7 geminal silanols per nm², changing the central atom M", "Adsorption of AsH3 on hydroxylated SiO₂, changing its form and face"], "definition": "The energy of the slab with one adsorbate, less those of the relaxed clean slab and the free adsorbate, so that a negative one means binding. It has no zero-point, thermal or spin–orbit term.", "method": "Plane-wave PAW DFT, with a dipole correction and Gaussian smearing of 0.01 eV, extrapolated to none. r²SCAN+rVV10 relaxed the slabs at a cutoff of 570 eV with the Γ point. rev-vdW-DF2, RPBE-D3, HSE06-D3 and ωB97M-V are self-consistent single points on those structures, at 510 eV (570 for ωB97M-V). D3 is the dftd3 library's, with zero damping for RPBE and Becke–Johnson damping for HSE06. The free adsorbate is in a box, at Γ. The DFT code's cutoffs are the middle of a smooth edge, and its single points have its search for lower electronic states. The slab's runs have no spin, and that with the adsorbate was tested for a magnetic state.", "slab": "The slab was cut from the bulk crystal, with five planes of Si. Its lowest layers are held at the bulk's places, and their cut bonds are capped with OH. Its top was annealed with the learned potential PET-MAD-S 1.6, and r²SCAN+rVV10 then chose among several forms. Its cell has 35 Si, 84 O and 28 H, and one adsorbate on one side, which is 0.70 per nm².", "search": "The learned potential PET-MAD with D3 proposed poses from 80 starts and 48 further moves. DFT took a few steps in 10 trials, and went on to relax 4. The search was for the whole molecule, and didn't look for its reactions, whose products may lie much lower. Starts were put in contact, so a barrier may lie between the gas and a structure here.", "known_errors": "Against 14 measured energies of small molecules on hydroxylated silica, r²SCAN+rVV10 failed our check. It missed them by 0.51 eV on average (95% of their mean), mostly binding too strongly, and changes between like cases by 0.30 eV (326%). The other methods' errors in the energies were 83% in rev-vdW-DF2, 78% in RPBE-D3, 101% in HSE06-D3 and 93% in ωB97M-V. All but one of those cases set a powder against the best site of a small patch of glass, which has deep hollows and strained Si. They leave out additions across a Si–O bond, by a rule made after the first results. On quartz, the one crystal, r²SCAN+rVV10's error was 5%. None of those adsorbates had As. In 76 adsorptions of molecules on silicon and, less often, its oxide and nitride, mostly weak ones, the mean differences from our values corrected to CCSD(T) were 8% (0.05 eV) for r²SCAN+rVV10, 10% for rev-vdW-DF2, 12% for ωB97M-V, 15% for RPBE-D3 and 17% for HSE06-D3. In 70 random cases, two searches that were at least as thorough as this one differed by over 0.05 eV in five (by up to 1.2 eV, or about 50%), and in a sixth only one of them found a minimum with the molecule whole. So a lower structure is missed in a few per cent or more. In 25 cases, 1.3 to 2 times the area moved the energy by 0.02 eV on average (1%), and 0.19 at most. In 27 cases on nine crystalline faces, a slab half as thick again moved it by 0.01 eV on average (1%) and 0.08 at most, but on rutile TiO₂(110) the thickness moved it by up to 0.3 eV (12%).", "adsorption_energy_eV": {"r²SCAN+rVV10": -0.24, "rev-vdW-DF2": -0.18, "RPBE-D3": -0.2, "HSE06-D3": -0.27, "ωB97M-V": -0.25}, "agreement": "The 5 functionals agree on the sign. They span 0.09 eV, or 38% of r²SCAN+rVV10's value.", "in_r²SCAN+rVV10": {"geometry": {"about": "A bond here is a distance within 0.4 Å of the sum of two covalent radii, or 0.3 Å with H.", "binding": "No atom of it is within bonding distance of the surface, and it has no ordinary hydrogen bond.", "pair_that_comes_nearest_to_a_bond_ang": {"adsorbate As to surface Si": 3.88}, "height_of_its_lowest_As_over_the_outermost_O_ang": 2.3, "its_most_changed_bonds_free_and_adsorbed_ang": {"As–H": [[1.516, 1.515], [1.516, 1.515], [1.516, 1.515]]}, "largest_move_in_the_slab_but_for_H_ang": {"O": 0.03}, "shortest_distance_to_its_periodic_images_ang": 10.9}, "parts_of_the_energy_eV": {"straining_the_slab": 0.0, "straining_the_adsorbate": 0.0, "joining_the_two_in_those_shapes": -0.24}, "rVV10's_term_within_the_whole_eV": -0.13, "bader_charges_e": {"net_on_the_adsorbate's_atoms": 0.03}, "dipole_of_the_free_adsorbate_debye": 0.24, "shift_of_the_vacuum_level_on_adsorption_eV": -0.08, "vibrations": {"about": "Harmonic and unscaled. The slab is fixed. Modes against the surface are rough, and those under 100 cm⁻¹ aren't listed.", "free_per_cm": [2204, 2204, 2187, 1021, 1020, 929], "adsorbed_per_cm": [2209, 2207, 2190, 1015, 1015, 922, 122, 105], "change_of_zero_point_energy_on_adsorption_eV": 0.02}, "structure": {"about": "In Å, from the slab's nearest atom, with z along the outward normal.", "cell_ang": [[12.878, 0.0, 0.0], [-6.439, 11.153, 0.0], [0.0, 0.0, 26.0]], "adsorbate": ["As 2.26 -1.21 2.30", "H 1.53 -2.19 3.20", "H 3.26 -0.86 3.38", "H 1.34 -0.07 2.69"], "nearest_atoms_of_the_slab": ["H 0.00 0.00 0.00", "H 2.39 1.22 0.11", "O 0.41 0.87 -0.18", "H 4.60 -1.57 0.04", "H 3.32 -3.53 0.13", "O -0.34 -1.76 0.12", "O 3.34 1.42 0.13", "O 4.28 -3.36 0.14", "O 5.02 -0.72 -0.18", "O 1.83 -1.77 -1.39", "O 1.32 -3.92 -0.18", "Si 0.59 -2.66 -0.89"]}}, "orbital_levels_from_the_vacuum_eV": {"about": "A thin slab's edges differ from a thick crystal's, and may be those of either face. An empty level within 1.2 eV of the vacuum is left out.", "r²SCAN+rVV10": {"clean_slab_over_the_whole_zone": {"highest_filled": -8.37, "lowest_empty": -1.91}, "free_adsorbate": {"highest_filled": -7.06}, "with_the_adsorbate_on_the_mesh": {"highest_filled": -7.13, "lowest_empty": -1.83, "shares_of_those_on_the_adsorbate": [0.9, 0.01]}}, "HSE06": {"clean_slab_over_the_whole_zone": {"highest_filled": -9.29, "lowest_empty": -1.64}, "free_adsorbate": {"highest_filled": -7.54}, "with_the_adsorbate_on_the_mesh": {"highest_filled": -7.58, "lowest_empty": -1.58, "shares_of_those_on_the_adsorbate": [0.91, 0.03]}}}, "runs_below": "They are those on the slab with its adsorbate, and any that ran out of memory. The references' had like inputs, and are left out with their warnings. The first steps were stopped after six on purpose, which the DFT code can call a failure.", "run_times": ["search for poses with the learned potential PET-MAD-S 1.6.0 and D3 (151 atoms): 2,339 s on 16 vCPUs (AMD EPYC).", "r²SCAN+rVV10 first steps from several poses in the DFT code, 3 runs (151 atoms): 194 to 442 s each on 8 vCPUs (AMD EPYC).", "r²SCAN+rVV10 relaxation, 4 runs (151 atoms): 79 to 117 s each on 8 vCPUs (AMD EPYC).", "r²SCAN+rVV10 forces at displaced structures, for vibrations, in the DFT code (151 atoms): 921 s on 8 vCPUs (AMD EPYC).", "r²SCAN+rVV10 single point (151 atoms): 230 s on 8 vCPUs (AMD EPYC).", "rev-vdW-DF2 and RPBE single points (151 atoms): 31 s on 8 vCPUs (AMD EPYC).", "HSE06 single point (151 atoms): 14 s on one H200.", "ωB97M-V single point (151 atoms): 18 s on one H200."]}